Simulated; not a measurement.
{"formula": "Sc2Co3Al", "space_group": "P6_3/mmc", "property": "orbital make-up of the electronic states", "method": {"name": "r²SCAN, with Löwdin's projections of the states", "program": "our DFT code", "known_error": "In our tests on 61 crystals, our DFT code and VASP agreed within 0.05 eV on a centre and 1 point on a share nine times in ten, but another choice of orbitals often changes a share by 10 to 60% of itself, and typically moves a centre by 0.1 eV, or by 0.3 for an early metal's d and 0.7 for a metal's p."}, "notes": ["Our DFT code projects the states on free atoms' orbitals, made orthogonal by Löwdin's method, and our own script averages over energy, so counts and shares are approximate.", "A shell's centre is the mean energy of the middle 80% of its filled states, over all its element's atoms, and its marks are the means around their 10% and 90% points. Its count includes its share of the bonds, so a formally empty shell has one too.", "Energies are from the Fermi level, and states are counted down to −12 eV, or −17 for Sc 3d and Al 3p. A shell may have gaps between its marks, so its centre is a mean and needn't be a level. Weight in a distant band can pull a mark far out, and the centre too.", "Densities of states are of both spins, and are converged to about 5%, except beside narrow peaks and in dips. Those at the Fermi level are averaged over about 0.1 eV, so beside a steep edge they take in its tail.", "The rest of the states lies in shells that aren't named, such as most elements' outer s, or in no orbital, as between the atoms. Most metals' empty p shells aren't projected on, so their neighbours' counts and shares take in part of that weight.", "The d shell of Sc is wide enough to take in part of the neighbours' states, so its weight in the filled states and at the Fermi level can be too high.", "The remaining notes are on the crystal's structure and ground state.", "r²SCAN can give a metal moments that are too large, or that the real one lacks, and can choose the wrong order."], "values": {"filled_shells": {"Sc 3d": {"electrons_per_atom": 1.9, "centre_eV": -2.04, "lower_mark_eV": -4.5, "upper_mark_eV": -0.4}, "Co 3d": {"electrons_per_atom": 7.8, "centre_eV": -2.61, "lower_mark_eV": -4.1, "upper_mark_eV": -1.1}, "Al 3p": {"electrons_per_atom": 2.8, "centre_eV": -2.94, "lower_mark_eV": -5.5, "upper_mark_eV": -0.5}}, "states_at_the_fermi_level_per_eV_per_atom": 0.71, "mean_states_per_eV_per_atom_in_ranges_from_the_fermi_level": {"−1.5 to 0 eV": 0.74, "−0.3 to 0 eV": 0.59, "0 to 0.3 eV": 0.77, "0 to 1.5 eV": 1.19}, "shares_at_the_fermi_level_percent": {"Co 3d": 59, "Sc 3d": 23, "Al 3p": 10, "the rest": 7}, "states_at_the_fermi_level_per_eV_per_atom_of_its_element": {"Sc 3d": 0.5, "Co 3d": 0.83, "Al 3p": 0.45}}, "structure": {"cell": {"a": 4.972, "c": 8.207}, "sites": [["Sc", "4f", "1/3", "2/3", 0.0685], ["Co", "6h", 0.8271, 0.6542, 0.25], ["Al", "2a", 0, 0, 0]], "relaxed_in": "r²SCAN", "starting_structure": "a calculated one from the Alexandria database"}, "ground_state": {"method": "r²SCAN", "program": "our DFT code", "energy_above_hull_meV_per_atom": 0, "magnetic_order": "ferromagnetic"}, "notes_on_the_results": {"notes": ["Within 1.5 eV of the Fermi level the density of states, per eV and atom and averaged over about 0.1 eV, is highest (1.76) at +1.40 eV. Within 1.5 eV of the Fermi level it is lowest (0.51) at −0.25 eV."]}, "run_times": {"this_property": ["Our DFT code, r²SCAN single point with density of states (12 atoms, 320 k-points, 1,800-point k-mesh for the density of states, spin-polarised): 32 s on 16 vCPUs (AMD EPYC)."]}}